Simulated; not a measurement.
{"formula": "TlCuThSe3", "space_group": "Cmcm", "property": "point defect", "of": {"defect": "Se vacancy", "site": ["Se", "8f", 0, 0.367, 0.5664]}, "method": {"name": "HSE06 supercell at one k-point, with the atoms held where r²SCAN+rVV10 left them after a search in PBEsol, and corrected for its size", "program": "VASP 6.6.1, with our DFT code for the band gap and the permittivities, and pydefect 0.10.1 for the correction", "known_error": "Seven anion vacancies' levels were 0.5 eV from measured ones on average."}, "notes": ["Charges from +2 to −4 were calculated, in a supercell of 48 atoms whose images lie 9.5 Å apart. There, at one mean-value k-point, away from Γ, VASP relaxed 21 defect structures with PBEsol, and then, with r²SCAN+rVV10, the best at each charge that the defect held. A relaxation stops, often at its first step in the second functional, once it is predicted to gain under 4 meV more in the first or 8 meV in the second, and that gain is counted. One that runs out of steps may have up to 50 meV left. The size correction (after Kumagai and Oba) uses a static permittivity of 15 to 21 by axis. Of two sites it is on the one that is lowest at a charge of +2, by 0.01 eV in PBEsol. Its other charges were started only there, and on another site its levels may differ.", "The remaining notes are on the crystal's structure and ground state.", "r²SCAN+rVV10 puts Cu's and Ag's filled d levels too high, so such a compound's gap is typically 0.6 to 1.1 eV too narrow, and can close."], "caution": "Some of these results are doubtful; see the notes after them.", "values": {"host_band_gap_eV": 2.26, "stable_charges": [2, 1, 0, -2], "further_charges_may_be_stable": true, "transition_levels": [{"charges": "+2/+1", "above_valence_band_eV": 1.16, "below_conduction_band_eV": 1.1}, {"charges": "+1/0", "above_valence_band_eV": 1.36, "below_conduction_band_eV": 0.9}, {"charges": "0/-2", "above_valence_band_eV": 2.1, "below_conduction_band_eV": 0.16}]}, "structure": {"cell": {"a": 4.173, "b": 14.232, "c": 10.887}, "sites": [["Tl", "4c", 0, 0.2518, 0.25], ["Cu", "4c", 0, 0.5343, 0.25], ["Th", "4a", 0, 0, 0], ["Se", "4c", 0, 0.9328, 0.25], ["Se", "8f", 0, 0.367, 0.5664]], "relaxed_in": "r²SCAN+rVV10", "starting_structure": "a measured one from the Crystallography Open Database"}, "ground_state": {"method": "r²SCAN+rVV10", "program": "our DFT code", "energy_above_hull_meV_per_atom": 0, "magnetic_order": "none"}, "notes_on_the_results": {"notes": ["VASP then ran HSE06 on six of the defect's structures and on the perfect cell, with the atoms held. Those are the states that were stable in r²SCAN or might become so, and the hybrid hasn't tested any other charge. The valence-band top is the perfect cell's highest level, moved by r²SCAN's step from its k-point to the true top, and the gap of 2.3 eV is HSE06's by our DFT code. These values leave out spin–orbit coupling, which narrows the ground state's gap by 0.02 eV.", "As the Fermi level rises through the gap, the defect's charge goes from +2 to +1, then 0, then −2. (+2/+1) lies 1.16 eV above the valence-band top and 1.10 eV below the conduction-band bottom. (+1/0) lies 1.36 eV above the valence-band top and 0.90 eV below the conduction-band bottom. (0/−2) lies 2.10 eV above the valence-band top and 0.16 eV below the conduction-band bottom. It takes more than one electron at once, but there the charge −1 lies 0.09 eV higher, so near that a negative U isn't shown.", "Counting from the valence-band top, the study from r²SCAN+rVV10's energies, in the same gap, has (+2/+1) at 0.96 eV; (+1/0) at 1.18 eV; (0/−2) at 2.04 eV.", "At a charge of +2, its nearest Cu (at first 2.44 Å away) moves about 0.55 Å outwards, and its 2 nearest Th (at first 2.91 Å away) move about 0.25 Å outwards. At a charge of +1, with one unpaired electron and 66% of the atoms' spin on two Th and one Cu, its nearest Cu (at first 2.44 Å away) moves about 0.05 Å outwards, and its 2 nearest Th (at first 2.91 Å away) move about 0.1 Å outwards. At a charge of 0, its nearest Cu (at first 2.44 Å away) moves about 0.55 Å inwards, and its 2 nearest Th (at first 2.91 Å away) move by under 0.05 Å on average. At a charge of −2, with two unpaired electrons and 71% of the atoms' spin on one Tl and two Th, one Tl atom nearby moves 3.0 Å, into the empty site, and then has 1 Cu at 2.73 Å, 2 Th at 3.16 to 3.25 Å and 2 Tl at 3.21 to 3.33 Å.", "Much of the conduction-band bottom lies on Th, whose 5f levels r²SCAN+rVV10 misplaces, so the defect's levels are less sure than usual. That near the conduction-band bottom, and at so high a charge, (0/−2) may not lie in the gap at all, given the error of the correction for the cell's size.", "Each charge's spin was chosen at a k-point that splits degenerate levels, and in PBEsol unless another came close there, so a higher one may be the true one. At a charge of −2 it has in effect become Tl on Se's site beside a vacancy of Tl. No barrier to that change was calculated, so a plain vacancy may persist, with other levels. Only the nearest neighbours are listed, so longer bonds may be left out.", "In r²SCAN another spin lay about as low at a charge of −2. The hybrid wasn't run with that spin, so such a charge may be more stable than it seems here.", "The charge +1 is stable by only 0.10 eV, which is within this method's error, so it may not be stable at all."]}, "run_times": {"this_property": ["Our DFT code, r²SCAN single point, 2 runs (12 atoms): 15 s (48 k-points) and 26 s (144 k-points) on 4 vCPUs (AMD EPYC).", "Our DFT code, r²SCAN single point with band energies (12 atoms, 48 k-points, bands at 52 k-points): 11 s on 16 vCPUs (AMD EPYC).", "Our DFT code, r²SCAN single point with band energies (12 atoms, 48 k-points, bands at 16 k-points): 23 s on 4 vCPUs (AMD EPYC).", "Our DFT code, HSE06 single point with band energies (12 atoms, 48 k-points, bands at 2 k-points): 3.6 min on 16 vCPUs (Intel Xeon).", "Our DFT code, r²SCAN single point with band energies (12 atoms, 81 k-points, bands at 4 k-points): 17 s on 4 vCPUs (Intel Xeon).", "Our DFT code, r²SCAN DFPT Γ-point phonons, permittivity and Born charges with their ground state (12 atoms, 81 k-points, further k-points of its own for the field's response): 50 s on 16 vCPUs (AMD EPYC).", "pydefect, finite-size charge corrections, 30 runs: 1 to 3 s each on 4 vCPUs, summing to 54 s.", "Its runs, timed or not, include those on the perfect crystal, and the semilocal search for the defect's structures."]}}